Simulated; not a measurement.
{"title": "SiH₃CH₃(g) → SiH₂CH₃* + H*, at the two atoms of one dimer (bare Ge and bare Sn) on otherwise H-covered Ge(001)-2×1", "sort": "dissociative adsorption", "process": "epitaxy on Ge from the vapour, or its doping, pretreatment or contamination", "equation": "SiH₃CH₃(g) → SiH₂CH₃* + H*", "surface": "H-covered Ge(001)-2×1: rows of dimers, eight to a cell. Each dangling bond bears H, except at the reacting site. The site is the two atoms of one dimer (Ge and Sn), which are bare. What it costs to uncover a site isn't counted. In the equation, * marks a group on the surface.", "molecules": ["methylsilane"], "series": [{"series": "dissociative adsorption, as the site's atoms change (reaction: SiH₃CH₃(g) → SiH₂CH₃* + H*; crystal: Ge; face: (001)-2×1; cover of the other sites: H; site: the two atoms of one dimer)", "what_changes": "the site's atoms", "here": "at the two atoms of one dimer (bare Ge and bare Sn)"}, {"series": "dissociative adsorption, as the reaction changes (crystal: Ge; face: (001)-2×1; cover of the other sites: H; at the two atoms of one dimer (bare Ge and bare Sn))", "what_changes": "the reaction", "here": "SiH₃CH₃(g) → SiH₂CH₃* + H*"}, {"series": "dissociative adsorption, as the cover of the other sites changes (reaction: SiH₃CH₃(g) → SiH₂CH₃* + H*; crystal: Ge; face: (001)-2×1; at the two atoms of one dimer (bare Ge and bare Sn))", "what_changes": "the cover of the other sites", "here": "H"}], "method": {"slab": "The slab has 7 atomic layers, and was built at the bulk's r²SCAN+rVV10 lattice constants. Its lowest two layers are held, as is the underside's ending of H. The top's reconstruction and cover were chosen, and weren't tested against others. For this record DFT relaxed all but the 64 held atoms of the slab's 158 (SnGe₁₁₁H₄₆), in a periodic cell of 16.00 by 16.00 Å at 90° (2.56 nm²) that is 27.5 Å high.", "dft": "Plane-wave PAW DFT in our DFT code, with a cutoff of 510 eV (around which the plane waves fade out), the single k-point (0.25, 0.25), Gaussian smearing of 0.02 eV and a dipole correction. Each gas is one molecule in a box, at the same cutoff. Structures were converged on r²SCAN+rVV10's own forces, to 0.03 eV/Å unless a doubt says otherwise, by our optimiser, in which a learned potential only chooses the next point. Each energy is then a single point with a search for lower electronic states, magnetic ones included. The values in HSE06-D3(BJ), rev-vdW-DF2 and RPBE are such single points on r²SCAN+rVV10's structures, and not those methods' own minima or saddles. RPBE has no dispersion term, so can put a state that dispersion binds, as it does a large adsorbed molecule, far too high.", "search": "Paths were searched with the potential PET-MAD (PET-MAD-S 1.6, learned from r²SCAN without spin), with D3(BJ) added. From 2 choices of reacting atoms it relaxed 137 poses with the bonds half made, tried to climb from 28 of them to saddles, and drove the bonds from 26 other starts, and found 19 paths, repeats included. The choices were of these sorts: SiH₂CH₃ goes to the Ge atom and H to the Sn atom; SiH₂CH₃ goes to the Sn atom and H to the Ge atom. 3 of the lowest paths were then tried in DFT. The record gives one that runs downhill from the gas if there is one, and otherwise the lowest, preferring those without side reactions. Each saddle has a negative curvature in DFT, and was followed down on both sides. A lower path, or another reaction altogether, may exist. Any barrier between the gas and the path's start wasn't searched for in DFT.", "clusters": "A value “on a cluster” is the slab's in HSE06-D3(BJ), plus the named method's less HSE06-D3(BJ)'s on CH18Ge8SiSn, which is cut from each structure around the reacting atoms, with H on its 12 cut bonds. A gas is its own cluster. Those runs are our DFT code's, all-electron and scalar-relativistic, with the functionals in x2c-TZVPPall with added diffuse functions, and with no counterpoise correction. Whatever the cluster leaves out, such as most of a molecule's binding by dispersion, stays the hybrid's. As a test of the cut, the change from r²SCAN+rVV10 to HSE06-D3(BJ) in the barrier differs by 0.06 eV between cluster and slab, or 6% of that value.", "zero_point_terms": "They are harmonic, from the vibrations of 14 atoms at and around the reacting bonds, with all the others held. Each is for r²SCAN+rVV10's own states, and needn't suit a method whose value is between others.", "warnings": "The optimiser's points go through the program's interface for dynamics, which can warn of a trajectory's energy whenever the search jumps to an unrelated structure. A real change of electronic state at a given structure shows against its single point, and is then listed as a doubt."}, "known_errors": ["This sort of step missed our check against measurements. Against 3 measured activation energies of hydrides' and HCl's sticking on Si(001) and Ge(001), with zero-point terms added and the lowest of our mechanisms for each, r²SCAN+rVV10 was off by 0.33 eV on average (98% of their mean size), and too low in each. On the same structures the error was 0.26 eV (77%) in HSE06-D3(BJ), 0.21 eV (62%) in rev-vdW-DF2, 0.19 eV (57%) in RPBE. An apparent activation energy of sticking is only a rough measure of the saddle's energy from the gas.", "In 94 random steps of this kind, a second search with two to four times the tries found a path more than 0.1 eV lower, or one with no barrier, in 6, where barriers averaged 1.0 eV. Six slower ones hadn't ended, and neither search can find a mechanism that wasn't among its routes.", "On our structures, mostly of non-metals, VASP's single points repeated 133 of r²SCAN+rVV10's barriers to 0.008 eV on average (1% of their mean size), and 159 reaction energies to 0.012 eV (1%). A finer k-mesh moved such values by under 0.01 eV on average (under 1%), and by 0.17 eV at most.", "Energies are electronic ones, extrapolated to no smearing, with no zero-point, thermal or entropy terms and no spin–orbit coupling. They hold for this slab and coverage, and the slab's size wasn't varied for this case."], "reacting_bonds": {"site_and_mechanism": "SiH₂CH₃ goes to the Ge atom and H to the Sn atom", "bonds_to_form": ["Si159–Ge11", "H164–Sn12"], "bonds_to_break": ["Si159–H164"]}, "outcome": "One saddle was found on the path.", "values": [{"quantity": "barrier"}, {"quantity": "saddle's energy from the gas"}, {"quantity": "reverse barrier"}, {"quantity": "largest rise"}, {"quantity": "adsorption energy", "definition": "The energy of the adsorbed complex less that of the reactants apart. It's negative where the gas binds, before it reacts. Only places near the reacting sites were searched.", "eV": {"r²SCAN+rVV10": -0.51, "HSE06-D3(BJ)": -0.62, "rev-vdW-DF2": -0.42, "RPBE": 0.23, "ωB97M-V on a cluster": -0.58}, "agreement": "The slab's 3 methods with dispersion agree on the sign, and span 0.20 eV, or 39% of r²SCAN+rVV10's value. RPBE, without dispersion, has the opposite sign to r²SCAN+rVV10.", "zero_point_term_to_add_eV": {"r²SCAN+rVV10": 0.02}}, {"quantity": "reaction energy", "definition": "The energy of the path's end less that of the reactants apart. It's negative where the step releases energy. The product is the minimum in which this path ends, and may not be the lowest.", "eV": {"r²SCAN+rVV10": -1.4, "HSE06-D3(BJ)": -1.53, "rev-vdW-DF2": -1.01, "RPBE": -0.51, "ωB97M-V on a cluster": -1.53}, "agreement": "The slab's 3 methods with dispersion agree on the sign, and span 0.52 eV, or 37% of r²SCAN+rVV10's value. RPBE, without dispersion, has the same sign as r²SCAN+rVV10.", "zero_point_term_to_add_eV": {"r²SCAN+rVV10": 0.0}}], "states": {"about": "All of these are r²SCAN+rVV10's, unless a key names another method. An atom's number is its place in the cell, and a bonded neighbour is any atom within about 1.3 times the sum of the covalent radii, which at a saddle can be a mere contact. Energies count from the surface before the step, with any arriving gas far away. An imaginary wavenumber is from DFT's curvature along a direction that the optimiser's model gave, so its size is a lower limit. Stiff vibrations are the harmonic ones above 1300 cm⁻¹, of the atoms around the reacting bonds alone. Bader's charges are left out where their basins were doubtful, and on a slab with covalent bonds between like atoms, where their signs can mislead. Löwdin's are on another scale, and are too positive by the electrons that their orbitals miss, as their mean shows. A slab's gap and edges are those of the whole thin slab at its k-points, surface states and underside included, so they aren't the material's own. Those points omit Γ, so they can overstate even the slab's gap, and serve only to compare states. Where a molecule has no bound empty level, its LUMO is a state of its box. The dipole is the whole cell's, and is positive where its positive end is on top.", "in_order": [{"state": "the surface before the step", "is": "a minimum", "bonded_neighbours_Å": {"Ge11": "Ge23 2.43, Ge27 2.43, Sn12 2.73", "Sn12": "Ge28 2.71, Ge24 2.71, Ge11 2.73"}, "loewdin_charges_e": {"Ge11": 0.16, "Sn12": 0.08, "mean of all atoms": 0.03}, "gap_eV": {"r²SCAN+rVV10": 1.05, "HSE06-D3(BJ)": 1.43}, "band_edges_from_the_vacuum_eV": {"r²SCAN+rVV10": {"highest_filled": -5.06, "lowest_empty": -4.02}, "HSE06-D3(BJ)": {"highest_filled": -5.22, "lowest_empty": -3.79}}, "dipole_e_Å": 0.17}, {"state": "the arriving gas", "is": "a molecule of SiCH₆", "lengths_Å": {"Si159–H164": 1.48}, "stiff_vibrations_per_cm": [1457, 1458, 2216, 2217, 2221, 3039, 3117, 3118], "bonded_neighbours_Å": {"Si159": "H166 1.48, H165 1.48, H164 1.48, C160 1.87", "H164": "Si159 1.48"}, "loewdin_charges_e": {"Si159": 0.74, "H164": -0.1, "mean of all atoms": 0.04}, "homo_lumo_gap_eV": {"r²SCAN+rVV10": 8.06, "HSE06-D3(BJ)": 8.33}}, {"state": "the adsorbed complex", "is": "a minimum off the path, the lowest that was found with the gas whole, which may lie at another site", "energy_eV": -0.51, "lengths_Å": {"Si159–H164": 1.54, "H164–Ge11": 1.91, "Si159–Ge11": 3.2}, "stiff_vibrations_per_cm": [1436, 1439, 1863, 2227, 2248, 3028, 3108, 3116], "bonded_neighbours_Å": {"Ge11": "H164 1.91, Ge23 2.45, Ge27 2.46, Sn12 2.76", "Si159": "H166 1.48, H165 1.48, H164 1.54, C160 1.85", "H164": "Si159 1.54, Ge11 1.91"}, "loewdin_charges_e": {"Ge11": 0.14, "Si159": 0.82, "H164": -0.09, "mean of all atoms": 0.03}, "gap_eV": {"r²SCAN+rVV10": 1.55, "HSE06-D3(BJ)": 1.95}, "dipole_e_Å": 0.47, "other_bonds_since_the_reactants": "Ge11–H164 formed"}, {"state": "the path's start", "is": "a minimum", "energy_eV": -0.37, "lengths_Å": {"Si159–Ge11": 4.22, "H164–Sn12": 2.22, "Si159–H164": 1.53}}, {"state": "the saddle", "is": "a saddle", "energy_eV": 0.46, "lengths_Å": {"Si159–Ge11": 2.8, "H164–Sn12": 1.89, "Si159–H164": 1.76}, "angles_deg": {"H164–Si159–Ge11": 78, "Si159–H164–Sn12": 129}, "imaginary_wavenumber_per_cm": 364, "stiff_vibrations_per_cm": [1424, 1448, 1450, 2105, 2168, 3027, 3102, 3129], "bonded_neighbours_Å": {"Ge11": "Ge23 2.47, Ge27 2.48, Sn12 2.66, Si159 2.80", "Sn12": "H164 1.89, Ge24 2.60, Ge28 2.61, Ge11 2.66", "Si159": "H166 1.49, H165 1.50, H164 1.76, C160 1.87, Ge11 2.80", "H164": "Si159 1.76, Sn12 1.89"}, "loewdin_charges_e": {"Ge11": -0.21, "Sn12": 0.39, "Si159": 0.74, "H164": -0.12, "mean of all atoms": 0.03}, "gap_eV": {"r²SCAN+rVV10": 1.5, "HSE06-D3(BJ)": 1.86}, "dipole_e_Å": 0.3}, {"state": "the path's end", "is": "a minimum", "energy_eV": -1.4, "lengths_Å": {"Si159–Ge11": 2.39, "H164–Sn12": 1.72, "Si159–H164": 4.55}, "stiff_vibrations_per_cm": [1443, 1447, 1845, 2179, 2196, 3022, 3099, 3111], "bonded_neighbours_Å": {"Ge11": "Si159 2.39, Ge23 2.45, Ge27 2.45, Sn12 2.67", "Sn12": "H164 1.72, Ge28 2.62, Ge24 2.62, Ge11 2.67", "Si159": "H165 1.49, H166 1.49, C160 1.87, Ge11 2.39", "H164": "Sn12 1.72"}, "loewdin_charges_e": {"Ge11": -0.11, "Sn12": 0.34, "Si159": 0.64, "H164": -0.08, "mean of all atoms": 0.03}, "gap_eV": {"r²SCAN+rVV10": 1.77, "HSE06-D3(BJ)": 2.16}, "dipole_e_Å": 0.29}]}, "structures": {"about": "Positions in Å of the reacting groups and the atoms that hold them, with the vacuum along +z. The slab is periodic in its plane, so two bonded atoms may be printed a cell apart. The minima and saddles are r²SCAN+rVV10's.", "the path's start": "Ge11 8.26 8.00 15.81; Sn12 10.91 8.00 15.22; Ge23 8.10 6.10 14.14; Ge24 11.92 5.89 14.06; Ge27 8.11 9.89 14.14; Ge28 11.92 10.11 14.06; Si159 11.45 8.07 18.56; C160 10.48 9.63 18.82; H161 9.61 9.67 18.16; H162 10.12 9.68 19.85; H163 11.09 10.51 18.64; H164 12.01 8.05 17.14; H165 12.65 7.99 19.42; H166 10.64 6.84 18.69", "the saddle": "Ge11 8.47 8.00 15.62; Sn12 11.11 8.00 15.30; Ge23 8.09 6.06 14.12; Ge24 11.94 5.87 14.04; Ge27 8.08 9.94 14.13; Ge28 11.94 10.14 14.06; Si159 9.55 7.87 18.20; C160 9.12 9.63 18.64; H161 8.12 9.89 18.29; H162 9.17 9.75 19.73; H163 9.83 10.33 18.20; H164 10.99 7.89 17.19; H165 10.61 7.41 19.16; H166 8.50 6.85 18.44", "the path's end": "Ge11 8.56 7.99 15.43; Sn12 11.23 8.00 15.55; Ge23 8.12 6.01 14.05; Ge24 11.91 5.94 14.08; Ge27 8.10 9.99 14.08; Ge28 11.90 10.06 14.09; Si159 7.31 7.81 17.45; C160 6.50 9.43 17.93; H161 5.89 9.82 17.11; H162 5.86 9.29 18.79; H163 7.25 10.18 18.17; H164 11.85 8.00 17.16; H165 8.19 7.32 18.53; H166 6.27 6.77 17.20"}, "run_times": ["relaxations with the learned potential PET-MAD and D3(BJ) (158 atoms): 48 s on 8 vCPUs (AMD EPYC).", "r²SCAN+rVV10 relaxation in our DFT code, with the learned potential PET-MAD choosing the steps, 6 runs (158 to 166 atoms): 99 to 520 s each on 16 vCPUs (AMD EPYC, Intel Xeon).", "r²SCAN+rVV10 single point in our DFT code, with a search for lower electronic states, 9 runs (158 to 166 atoms): 179 to 956 s each on 16 vCPUs (AMD EPYC, Intel Xeon).", "search for the step's paths with the learned potential PET-MAD and D3(BJ) (166 atoms): 5,123 s on 16 vCPUs (AMD EPYC).", "r²SCAN+rVV10 relaxation of a molecule in our DFT code, with the learned potential PET-MAD choosing the steps (8 atoms): 19 s on 8 vCPUs (AMD EPYC).", "r²SCAN+rVV10 single point of a molecule in our DFT code, with a search for lower electronic states (8 atoms): 18 s on 8 vCPUs (AMD EPYC).", "r²SCAN+rVV10 search for saddles and their ends in our DFT code, with the learned potential PET-MAD choosing the steps (166 atoms): 7,495 s on 16 vCPUs (Intel Xeon).", "rev-vdW-DF2 single point of a molecule in our DFT code, with a search for lower electronic states (8 atoms): 14 s on 8 vCPUs (AMD EPYC).", "RPBE single point of a molecule in our DFT code, with a search for lower electronic states (8 atoms): 9 s on 8 vCPUs (AMD EPYC).", "HSE06-D3(BJ) single point of a molecule in our DFT code, with a search for lower electronic states (8 atoms): 14 s on 8 vCPUs (AMD EPYC).", "rev-vdW-DF2 single point in our DFT code, with a search for lower electronic states (158 atoms): 657 s on 16 vCPUs (Intel Xeon).", "RPBE single point in our DFT code, with a search for lower electronic states (158 atoms): 321 s on 16 vCPUs (Intel Xeon).", "HSE06-D3(BJ) single point in our DFT code, with a search for lower electronic states (158 atoms): 40 s on one H100.", "rev-vdW-DF2 single points on 3 structures in our DFT code, with a search for lower electronic states (166 atoms): 680 s on 16 vCPUs (AMD EPYC).", "RPBE single points on 3 structures in our DFT code, with a search for lower electronic states (166 atoms): 738 s on 16 vCPUs (Intel Xeon 6975P-C).", "HSE06-D3(BJ) single points on 3 structures in our DFT code, with a search for lower electronic states (166 atoms): 143 s on one H100.", "r²SCAN+rVV10 force constants by finite differences in our DFT code, 4 runs (158 to 166 atoms): 1,089 to 8,125 s each on 16 vCPUs (AMD EPYC, Intel Xeon).", "r²SCAN+rVV10 force constants by finite differences in our DFT code (8 atoms): 98 s on 8 vCPUs (AMD EPYC).", "single points of a molecule or a capped cluster in HSE06-D3(BJ), ωB97M-V, r²SCAN+rVV10, in a triple-zeta basis, in our DFT code, 2 runs (8 to 21 atoms): 5 to 44 s each on 8 vCPUs (AMD EPYC, AMD EPYC 9755).", "single points of a molecule or a capped cluster in HSE06-D3(BJ), ωB97M-V, r²SCAN+rVV10, in a triple-zeta basis, in our DFT code, 3 runs (29 atoms): 34 to 48 s each on 16 vCPUs (AMD EPYC, Intel Xeon)."]}